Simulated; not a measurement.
{"formula": "Co3(PO4)4", "space_group": "P2_1/c", "property": "relaxed structure and formation energy", "method": {"name": "r²SCAN+U (U = 2.3 eV on Co)", "program": "dft", "known_error": "On oxides and halides with a U in our tests, it missed measured formation enthalpies by 0.03 eV per atom and volumes by 1% on average. Its competing phases and elements may have used any of our builds. Put on one zero, their energies agreed within 0.13 meV per atom in nine of ten, but about one magnetic run in fifty ended in another state."}, "notes": ["DFT took every step of the relaxation. No distortion of lower symmetry was looked for, except any that an order of spins or orbitals brings, so the crystal may be unstable against one.", "The hull is built from a list of measured and predicted phases of these elements, in the same method. Most of those were relaxed by a learned potential and then loosely by DFT, which in a few left the potential's cell as it was.", "The energies of the metals with a U, and of O₂, F₂ and Cl₂, each have a shift that is fitted to measured formation enthalpies.", "A label such as Co1 counts that element's sites, in the structure's order.", "The formation energy is relative to Co's fitted energy, black P (measured enthalpies usually start from red P or else from white P, which lies higher) and O₂'s fitted energy.", "In our tests on oxides, the gap in r²SCAN with a U missed measured ones by 0.5 eV on average, and was about as often too wide as too narrow.", "r²SCAN+U can choose the wrong magnetic order, or give one to a crystal that really has none."], "caution": "Some of these results are doubtful; see the notes after them.", "values": {"formation_energy_eV_per_atom": -1.714, "energy_above_hull_meV_per_atom": 179, "band_gap_eV": 0.27, "gap_is_direct": false, "least_direct_gap_eV": 0.28, "density_g_per_cm3": 3.21, "volume_Å3_per_atom": 12.53, "magnetic_order": "ferrimagnetic", "kind_of_order_is_decided_in_this_method": false, "net_moment_μB_per_formula_unit": 5.0, "dimensions_of_bonding": 3, "is_polar": false, "nearest_neighbours_Å": {"P–O": 1.51, "Co–O": 1.81}, "neighbours": {"Co1": "6 O (2 at 1.93, 2 at 1.99 and 2 at 2.02 Å) [CoO₆ octahedron]", "Co2": "5 O at 1.81 to 2.08 Å [1 more O at 2.75 Å]", "P1 and P2": "4 O at 1.51 to 1.57 Å", "O1, O2, O3, O4, O5, O6 and O7": "1 P at 1.51 to 1.57 Å and 1 Co at 1.81 to 2.02 Å (P–O–Co 126 to 160°)", "O8": "1 P at 1.54 Å and 1 Co at 2.08 Å (P–O–Co 140°)"}, "lowest_mixture_of_other_formulas": [{"formula": "Co2P2O7", "space_group": "P2_1/c", "share_of_atoms": 0.478, "formation_energy_eV_per_atom": -2.133, "structure_is_from": "the Materials Project"}, {"formula": "CoP2O6", "space_group": "C2/c", "share_of_atoms": 0.391, "formation_energy_eV_per_atom": -2.231, "structure_is_from": "the Materials Project"}, {"formula": "O2", "share_of_atoms": 0.13}], "energy_above_that_mixture_meV_per_atom": 179}, "structure": {"cell": {"a": 8.458, "b": 4.913, "c": 15.417, "beta": 115.92}, "sites": [["Co", "2a", 0, 0, 0], ["Co", "4e", 0.297, 0.0782, 0.2904], ["P", "4e", 0.0226, 0.5286, 0.1426], ["P", "4e", 0.4235, 0.0398, 0.1204], ["O", "4e", -0.0403, 0.1311, 0.5449], ["O", "4e", 0.056, 0.6742, 0.6268], ["O", "4e", 0.1326, 0.5053, 0.8317], ["O", "4e", 0.1878, 0.092, 0.7213], ["O", "4e", 0.2444, 0.0795, 0.0368], ["O", "4e", 0.4126, 0.0095, 0.2158], ["O", "4e", 0.4742, 0.203, 0.8938], ["O", "4e", 0.4541, 0.7275, 0.8798]], "relaxed_in": "r²SCAN+U (U = 2.3 eV on Co)", "before_relaxation": {"source": "a calculated one from the Materials Project", "space_group": "P2_1/c", "cell": {"a": 8.427, "b": 5.089, "c": 15.544, "beta": 113.15}, "sites": [["Co", "2a", 0, 0, 0], ["Co", "4e", 0.3137, 0.0877, 0.3004], ["P", "4e", 0.0257, 0.5102, 0.1463], ["P", "4e", 0.4199, 0.0488, 0.1165], ["O", "4e", 0.0077, 0.1678, 0.5619], ["O", "4e", 0.0475, 0.7036, 0.6221], ["O", "4e", 0.142, 0.5242, 0.8359], ["O", "4e", 0.1821, 0.0902, 0.7309], ["O", "4e", 0.2478, 0.0368, 0.0303], ["O", "4e", 0.3906, 0.0087, 0.2075], ["O", "4e", 0.4658, 0.1792, 0.8935], ["O", "4e", 0.4824, 0.6969, 0.8836]]}}, "notes_on_the_results": {"notes": ["The crystal's relaxation moved far from the starting structure.", "Through its 6 O, Co1 shares corners with 6 P. Through its 5 O, Co2 shares corners with 5 P. Through its 4 O, each P shares corners with 4 Co.", "Started from a learned potential's guess instead, DFT ends with 40 of the 46 atoms over 0.15 Å from the places that are given, by up to 0.75 Å for O, in a cell that is strained by up to 6%, and with other spins. That is 182 meV higher for all 46 atoms together, though on another k-mesh.", "No other structure of this formula was found to lie lower.", "Occupations of the d shells' natural orbitals, out of 1 for each spin, with U = 2.3 eV on Co: Co1, majority 1.00 × 3, 0.99 × 2 and minority 0.97, 0.35, 0.22, 0.15, 0.14; Co2, majority 1.00 × 2, 0.99 × 3 and minority 0.94, 0.32, 0.25, 0.18, 0.16.", "The electrons with a U may settle in several states, and this is the lowest that a search found in this cell.", "The band gap is indirect, from a point near k = (0.43, 0.45, −0.04) to the zone-boundary point k = (0, 0.5, 0). Both edges of the gap belong to the minority spin. The least direct gap within one spin lies at the zone-boundary point k = (0, 0.5, 0.5). Here k is in the reciprocal axes of the conventional cell."]}, "run_times": {"relaxation_and_ground_state": ["The learned potential PET-OMat, first guess at the structure, which DFT may not use (46 atoms): 20 s on 4 vCPUs (AMD EPYC).", "r²SCAN+U single point, 74 runs: from 14 s (92 atoms, 4 k-points, spin-polarised, light settings) to 2.9 min (92 atoms, 40 k-points, spin-polarised) on 16 vCPUs (Intel Xeon), summing to 63 min.", "r²SCAN+U search for the lowest filling of the orbitals, 3 runs (46 atoms, 6 k-points, spin-polarised, light settings): 98 s to 34 min each on 4 vCPUs (Intel Xeon), summing to 50 min.", "r²SCAN+U search for the lowest filling of the orbitals (92 atoms, 3 k-points, spin-polarised, light settings): 67 s on 16 vCPUs (Intel Xeon).", "r²SCAN+U relaxation, 13 runs: from 33 s (46 atoms, 96 k-points, 2 steps) to 4.2 min (92 atoms, 18 k-points, spin-polarised, 9 steps) on 16 vCPUs (Intel Xeon), summing to 28 min.", "r²SCAN+U single point with band energies, 2 runs (46 atoms, 80 k-points, spin-polarised): 1.7 min (bands at 55 k-points) and 2.7 min (bands at 103 k-points) on 16 vCPUs (Intel Xeon).", "Together these used 29 vCPU-hours."]}}